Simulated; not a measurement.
{"formula": "Tl2PbThSe4", "space_group": "P2/m", "property": "Bader charges", "method": {"name": "r²SCAN+rVV10, with Bader's analysis of the density", "program": "our DFT code", "known_error": "In our tests on over 100 crystals, our DFT code's and VASP's mean charges of an element differed by 0.01 e in the median, and by about 0.3 e at most, in perchlorates, where our DFT code's match a calculation with all the electrons."}, "notes": ["Sites are numbered by element in the order of the structure's list, and are given only where an element's atoms differ by 0.05 e or more.", "A Bader charge is not an oxidation state: in a salt it's usually smaller, and in an alloy it also counts how the atoms share the space.", "Our own script averages the atoms' charges, and gives any maximum of the density on a bond between two like atoms of a non-metal or metalloid to those atoms.", "The values leave out spin–orbit coupling.", "The remaining notes are on the crystal's structure and ground state.", "Without spin–orbit coupling, the gap in r²SCAN+rVV10 of a compound of Pb, Bi or Po can be far wider than the real one, as it is in PbTe and Bi₂Te₃.", "With spin–orbit coupling a gap in r²SCAN+rVV10 is usually too narrow, so it needn't be nearer the real one than the gap without."], "values": {"mean_charges_e": {"Tl": 0.56, "Pb": 0.95, "Th": 2.2, "Se": -1.07}, "charges_of_unlike_sites_e": {"Tl1": 0.59, "Tl2": 0.53, "Se1": -1.03, "Se2": -1.1}, "mean_basin_volumes_Å3": {"Tl": 31.7, "Pb": 25.7, "Th": 22.5, "Se": 34.0}}, "structure": {"cell": {"a": 7.525, "b": 4.34, "c": 7.965, "beta": 107.95}, "sites": [["Tl", "1a", 0, 0, 0], ["Tl", "1e", 0.5, 0.5, 0], ["Pb", "1f", 0, 0.5, 0.5], ["Th", "1g", 0.5, 0, 0.5], ["Se", "2m", 0.2565, 0, 0.7173], ["Se", "2n", 0.2753, 0.5, 0.2865]], "relaxed_in": "r²SCAN+rVV10", "starting_structure": "a calculated one from the Alexandria database"}, "ground_state": {"method": "r²SCAN+rVV10", "program": "our DFT code", "energy_above_hull_meV_per_atom": 7, "magnetic_order": "none"}, "run_times": {"this_property": ["Our DFT code, r²SCAN+rVV10 single point with Bader charges (8 atoms, 168 k-points): 40 s on 4 vCPUs (Intel Xeon)."]}}